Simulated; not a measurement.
{"formula": "K2Cr2HAsO10", "space_group": "P3_221", "property": "Bader charges", "method": {"name": "r²SCAN, with Bader's analysis of the density", "program": "our DFT code", "known_error": "In our tests on over 100 crystals, our DFT code's and VASP's mean charges of an element differed by 0.01 e in the median, and by about 0.3 e at most, in perchlorates, where our DFT code's match a calculation with all the electrons."}, "notes": ["Sites are numbered by element in the order of the structure's list, and are given only where an element's atoms differ by 0.05 e or more.", "A Bader charge is not an oxidation state: in a salt it's usually smaller, and in an alloy it also counts how the atoms share the space.", "Our own script averages the atoms' charges, and gives any maximum of the density on a bond between two like atoms of a non-metal or metalloid to those atoms.", "The remaining notes are on the crystal's structure and ground state.", "In a chromate or an alkali metal's vanadate, the gap in r²SCAN can be too wide, as four were by 15 to 23% in our tests."], "caution": "The crystal's structure or ground state is in some doubt; see the notes after the results.", "values": {"mean_charges_e": {"K": 0.9, "Cr": 2.17, "H": 0.67, "As": 2.85, "O": -0.97}, "charges_of_unlike_sites_e": {"O1": -1.21, "O2": -0.83, "O3": -0.82, "O4": -0.81, "O5": -1.16}, "mean_basin_volumes_Å3": {"K": 19.3, "Cr": 7.5, "H": 1.1, "As": 7.9, "O": 18.0}}, "structure": {"cell": {"a": 7.653, "c": 14.347}, "sites": [["K", "3a", 0.4463, 0, "2/3"], ["K", "3b", 0.3578, 0, "1/6"], ["Cr", "6c", 0.0122, 0.4308, 0.5933], ["H", "3a", 0.062, 0, "2/3"], ["As", "3b", 0.8698, 0, "1/6"], ["O", "6c", 0.0482, 0.9591, 0.5853], ["O", "6c", 0.0958, 0.5895, 0.1513], ["O", "6c", 0.1407, 0.6109, 0.6647], ["O", "6c", 0.149, 0.3859, 0.0169], ["O", "6c", 0.1844, 0.3663, 0.5356]], "relaxed_in": "r²SCAN", "starting_structure": "a calculated one from the Materials Project"}, "ground_state": {"method": "r²SCAN", "program": "our DFT code", "energy_above_hull_meV_per_atom": 13, "magnetic_order": "none"}, "notes_on_the_results": {"notes": ["The remaining notes are on the crystal's structure and ground state.", "Another structure of this formula, a measured one (COD 2014585) in space group P3_1, lies 5 meV per atom below the crystal."]}, "run_times": {"this_property": ["Our DFT code, r²SCAN single point with Bader charges (48 atoms, 75 k-points): 39 s on 16 vCPUs (AMD EPYC)."]}}